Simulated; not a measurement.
{"formula": "C4H12Cl2FeO4", "space_group": "P2_1/c", "property": "lattice thermal conductivity", "of": {"temperature_K": 300}, "method": {"name": "the phonons' Boltzmann equation with three-phonon, four-phonon and isotope scattering but none by spins, and wave-like tunnelling between branches, on forces from r²SCAN+rVV10", "program": "The DFT code, phono3py 4.13 and FourPhonon 1.3, with our own scripts for the force constants", "known_error": "In our tests near 300 K, some in PBEsol, crystals that were too anharmonic for this method or had imaginary modes came out at 0.3 to 4 times the measured value."}, "notes": ["The forces are those of the antiferromagnetic state that was calculated, at 0 K. Heat that the spins carry is left out, and so is their scattering of phonons. That scattering would lower the lattice's part, above all where the spins are disordered. In our test at 300 K, MnF₂, MnO and MnTe, and NiO and Fe₂O₃ with a U, came out at 0.7 to 1.4 times their measured conductivities, but Cr₂O₃ at 3.4 times.", "An element's sites are numbered in the order in which the structure lists them.", "Wavevectors q are in the reciprocal axes of the conventional cell.", "The remaining notes are on the crystal's structure and ground state.", "Without a U, the gap in r²SCAN+rVV10 of a compound with moments on an open d shell can be several times too narrow.", "r²SCAN+rVV10 can choose the wrong magnetic order, or give one to a crystal that really has none."], "caution": "Some of these results are doubtful; see the notes after them.", "values": {"conductivity_W_per_m_K": null}, "structure": {"cell": {"a": 6.777, "b": 9.263, "c": 7.947, "beta": 118.72}, "sites": [["Fe", "2a", 0, 0, 0], ["H", "4e", 0.0634, 0.0891, 0.3435], ["H", "4e", 0.1084, 0.5774, 0.858], ["H", "4e", 0.2642, 0.2073, 0.8661], ["H", "4e", 0.3294, 0.5143, 0.223], ["H", "4e", 0.4726, 0.6218, 0.7541], ["H", "4e", 0.4485, 0.704, 0.4487], ["C", "4e", 0.4082, 0.1384, 0.9515], ["C", "4e", 0.4711, 0.0516, 0.8241], ["O", "4e", 0.1178, 0.0106, 0.2935], ["O", "4e", 0.3449, 0.0439, 0.0615], ["Cl", "4e", 0.0638, 0.7389, 0.0274]], "relaxed_in": "r²SCAN+rVV10", "starting_structure": "a measured one from the Crystallography Open Database"}, "ground_state": {"method": "r²SCAN+rVV10", "program": "dft", "energy_above_hull_meV_per_atom": 125, "magnetic_order": "antiferromagnetic"}, "notes_on_the_results": {"notes": ["The conductivity isn't settled, since the calculation gives its phonons a mean width of 11.8% of their frequencies, which is too wide for the method, whose limit is 8%. That width may be the method's error, since the crystal has stiff bonds, with phonons up to 3493 cm⁻¹, and where such bonds swing, as in a molecular ion, this method can overstate four-phonon scattering. Without four-phonon scattering, whose calculated rates are unsure once they are so high, the mean width would be 3.1%. The fitted force constants give no imaginary phonon.", "Much of the heat would pass by tunnelling between modes, which this method overestimates in a crystal of weakly bound layers, chains or molecules. The solution itself came to 1.95 W/(m K), as a mean over directions. That and the figures below may be far off, and count as no values. In our tests, crystals that were too anharmonic mostly came out at 0.4 to 0.9 times their measured conductivities, but CuI at 4 times. The force constants were fitted to the forces in 70 randomly displaced supercells, with Born charges found by perturbation theory with PBEsol+U, on the crystal as relaxed in that, with a U of 3.5 eV on Fe.", "By direction, the solution came to 1.89 W/(m K) along a, 2.18 along b and 1.50 along c, and its principal values are 1.47, 2.18 and 2.20. The lowest lies 12° from c. The lowest isn't settled, since much of it is tunnelling between modes, which this method overestimates across weakly bound layers or chains. The middle principal value, 2.18, may be too high, since 75% of it is tunnelling between modes, which this method overestimates across weakly bound chains or molecules.", "The heat capacity is 1.87 MJ/(m³ K). In displacements as large as classical thermal motion's, the cubic forces are 14% of the harmonic ones. The strongest bonds set that figure, which says little of a loosely held atom. Over all the modes, most of which carry little heat, the phonons' widths are on average 11.8% of their frequencies, and would be 3.1% without four-phonon scattering. Four-phonon collisions make 33% of the scattering of those that carry the heat.", "Half of the heat is carried by phonons below 42 cm⁻¹, and nine tenths below 138, in a spectrum that reaches 3493 and whose widest gap runs from 1633 to 3015. Half is carried by free paths of over 7.4 nm, in modes that hold 0.81% of the heat capacity. Half is carried by phonons that are faster than 2.2 km/s, and half by those that live longer than 2.8 ps. These medians follow whichever modes still carry the heat, so more scattering can raise them.", "By frequency, in steps of 25 cm⁻¹ from zero, the shares of the heat are 12, 52, 18, 3, 4, 2, 2, 2 and 1%, with 4% above 225. By branch, counted from the lowest at each wavevector, the first 6 carry 20, 35, 13, 8, 5 and 1%, and the other 132 together 18%.", "These are the 8 modes with the largest shares of the heat on this mesh of 75 wavevectors, each with its number of equivalent wavevectors, its frequency, speed and lifetime, and their joint share: branch 2 at q = (0, 1/3, 0), ×2, 32 cm⁻¹, 2.5 km/s, 8.8 ps, 6.5%; branch 2 at q = (0, 0, 1/5), ×2, 25 cm⁻¹, 2.6 km/s, 13 ps, 6.4%; branch 2 at q = (1/5, 0, −1/5), ×2, 29 cm⁻¹, 2.7 km/s, 7.4 ps, 4.6%; branch 2 at q = (1/5, 0, 0), ×2, 26 cm⁻¹, 2.4 km/s, 8.6 ps, 4.0%; branch 2 at q = (0, 1/3, 1/5), ×4, 32 cm⁻¹, 2.2 km/s, 4.6 ps, 4.0%; branch 3 at q = (0, 0, 1/5), ×2, 34 cm⁻¹, 3.5 km/s, 4.0 ps, 3.8%; branch 4 at q = (0, 1/3, 0), ×2, 53 cm⁻¹, 3.4 km/s, 2.9 ps, 3.8%; branch 1 at q = (0, 1/3, 0), ×2, 25 cm⁻¹, 2.1 km/s, 6.8 ps, 3.5%. The modes nearest Γ also stand for the longer waves that the mesh misses, so their shares, and those of the lowest frequencies, depend on the mesh. The four-phonon rates are sampled at random, so the lifetime and share of a mode that is scattered mostly that way can be far off.", "It would be 19% higher without four-phonon scattering, the same with one isotope of each element, and the same by relaxation times, which treat every collision as resisting the flow. Tunnelling between modes gives 74% of it, or 1.4 W/(m K), which is left out of the shares of the heat above. Our own correction for the longest sound waves, which phono3py's mesh samples poorly, gives 6% of the conductivity. In grains of 100 nm, whose walls scatter every phonon, it is 1.90 W/(m K), or 97% as much. That includes 1.4 W/(m K) of tunnelling, which was calculated again with the walls' scattering added to the modes' widths. Of the heat in those grains, tunnelling aside, half is carried below 44 cm⁻¹ and nine tenths below 150, and the lowest three branches carry 65%. Tunnelling isn't calculated again for the mean values without four-phonon scattering and with one isotope of each element, but is held at 1.4 W/(m K).", "By the fitted force constants, the lowest optical mode at Γ is 61 cm⁻¹, with 32% of its kinetic energy on Fe, 24% on O (13% on O2 and 11% on O1), 23% on Cl and 18% on C; and the lowest mode of the waves that double the cell, at q = (0, 0, 1/2), is 37 cm⁻¹, moving the atoms mostly along a, with 29% of its kinetic energy on Cl, 22% on C (11% on C2 and 11% on C1), 22% on O (12% on O2) and 21% on Fe. Under 40 cm⁻¹ the fit can be off by tens of cm⁻¹, and can hide a weak instability. A mode can be low because its atoms are heavy, so these shares needn't show which atom is held most loosely.", "At 300 K its phonons are strongly damped. Heat then also shifts their frequencies, which is left out, and can change the value by a third or more. The widths and the four-phonon share may be too high, and the conductivity too low, since the crystal has stiff bonds, with phonons up to 3493 cm⁻¹, and where such bonds swing, as in a molecular ion, this method can overstate four-phonon scattering. Hydrogen's zero-point motion is large, and its effect on the force constants is left out. In our test, r²SCAN gave LiH 1.5 times its measured conductivity, and NaH 3 times a pressed pellet's.", "A separate calculation of its harmonic spectrum, by frozen waves, found no imaginary mode at its own wavevectors."]}, "run_times": {"this_property": ["Drawing of randomly displaced supercells: 7 s on 4 vCPUs (AMD EPYC).", "r²SCAN+rVV10 single point, 74 runs (spin-polarised): from 49 s (138 atoms, 2×2×2 k-mesh) to 4.7 min (230 atoms, 2×2×2 k-mesh) on 16 vCPUs (AMD EPYC), summing to 2.7 h.", "PBEsol+U single point, 2 runs (46 atoms, 24 k-points, spin-polarised): 12 to 17 s each on 16 vCPUs (AMD EPYC).", "PBEsol+U search for the lowest filling of the orbitals (46 atoms, 8 k-points, spin-polarised, light settings): 62 s on 4 vCPUs (AMD EPYC).", "PBEsol+U relaxation, 3 runs (46 atoms, spin-polarised): from 14 s (20 k-points, 2 steps) to 76 s (24 k-points, 12 steps) on 16 vCPUs (AMD EPYC), summing to 2.2 min.", "PBEsol+U single point with band energies, 2 runs (46 atoms, 80 k-points, spin-polarised): 38 s (bands at 44 k-points) and 39 s (bands at 106 k-points) on 16 vCPUs (AMD EPYC).", "PBEsol+U DFPT permittivity and Born charges with their ground state (46 atoms, 20 k-points, further k-points of its own for the field's response, spin-polarised): 3.6 min on 16 vCPUs (AMD EPYC).", "phono3py and FourPhonon, phonon Boltzmann transport with three-phonon scattering and randomly sampled four-phonon processes, after a fit of force constants to given forces (46 atoms, 75 three-phonon q-points): 18 min on 16 vCPUs (AMD EPYC).", "Together these used 50 vCPU-hours."]}}